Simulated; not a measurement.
{"formula": "Ga2O3", "space_group": "C2/m", "property": "point defect", "of": {"defect": "Se on O's site", "site": ["O", "4i", 0.1642, 0, 0.6092]}, "method": {"name": "r²SCAN supercell at one k-point, searched from several starting structures in PBEsol, relaxed in VASP, given its energies by single points in our DFT code, corrected for its size, and set against HSE06's band edges, with VASP's changes of energy in a larger supercell of 160 atoms", "program": "VASP 6.6.1 for the supercells' structures, with our DFT code for their energies, our DFT code for the band edges and the permittivity, and pydefect 0.10.1 for the correction", "known_error": "This sort of defect wasn't checked systematically, but donors' levels deeper than 0.1 eV were 0.4 eV from measured ones on average, and anion vacancies' 0.6 eV; formation energies were 0.5 eV off for Schottky and Frenkel pairs, nearly all in halides, and a like calculation of neutral oxygen vacancies was 0.8 eV off; those tests had no larger supercell. All those tests but the oxygen vacancies' had VASP's energies for the supercells, and not our DFT code's. The cells weren't relaxed again in our DFT code, which would usually change the energies only slightly. A capture's relaxation and emission peak are more sensitive to that."}, "notes": ["The remaining notes are on the crystal's structure and ground state.", "The gap in r²SCAN is typically 20 to 30% too narrow, by our tests."], "caution": "Some of these results are doubtful; see the notes after them.", "structure": {"cell": {"a": 12.255, "b": 3.039, "c": 5.808, "beta": 103.81}, "sites": [["Ga", "4i", 0.0905, 0, 0.2948], ["Ga", "4i", 0.3413, 0, 0.1855], ["O", "4i", 0.1642, 0, 0.6092], ["O", "4i", 0.1733, 0, 0.0635], ["O", "4i", 0.4963, 0, 0.7562]], "relaxed_in": "r²SCAN", "starting_structure": "a measured one from the Crystallography Open Database"}, "values": {"host_band_gap_eV": 4.18, "stable_charges": [4, 2, 0], "further_charges_may_be_stable": true, "transition_levels": [{"charges": "+4/+2", "above_valence_band_eV": 1.18, "below_conduction_band_eV": 3.0}, {"charges": "+2/0", "above_valence_band_eV": 1.64, "below_conduction_band_eV": 2.54}], "formation_energy_with_fermi_level_at_valence_band_top_eV": {"+4": -3.53, "+3": -2.1, "+2": -1.16, "+1": 0.58, "0": 2.12}, "formation_energy_with_fermi_level_in_mid_gap_eV": 2.12, "growth_for_these_energies": {"favours_the_defect": "most", "chemical_potentials_from_elements_at_0_K_eV": {"Se": 0.0, "O": -2.31}, "in_equilibrium_with": ["solid Ga₂Se₃ from the Materials Project"]}, "capture_of_a_carrier": {"charge_before": 2, "captures": "electron", "zero_phonon_line_eV": 2.43, "relaxation_energy_eV": null, "mean_phonon_energy_meV": null, "huang_rhys_factor": null, "classical_barrier_to_nonradiative_capture_eV": null, "emission_peak_if_radiative_eV": null, "emission_width_at_300_K_eV": null}}, "ground_state": {"method": "r²SCAN", "program": "our DFT code", "energy_above_hull_meV_per_atom": 0, "magnetic_order": "none"}, "notes_on_the_results": {"notes": ["Charges from +4 to −2 were calculated, in a supercell of 80 atoms whose images lie 9.5 Å apart. There, at one mean-value k-point, away from Γ, VASP relaxed 101 defect structures with PBEsol, and then, with r²SCAN, the best at each charge that the defect held. A relaxation stops, often at its first step in the second functional, once it is predicted to gain under 4 meV more in the first or 8 meV in the second, and that gain is counted. One that runs out of steps may have up to 50 meV left. The size correction (after Kumagai and Oba) uses a static permittivity of 10.0 to 12.4 by axis. Each of three sites of O had its own search through the charges. The numbers here are for the site O1, on which the defect costs least in r²SCAN, to within 0.1 eV, in mid-gap.", "Aligned by the mean electrostatic potential, HSE06's valence-band top lies 0.85 eV below r²SCAN's, and its conduction-band bottom 0.33 eV above r²SCAN's, whose gap is 3.00 eV with the supercell's settings. Unless it is said below, a deep level stays put while those edges move, so its depth changes by that edge's shift.", "The formation energies and levels are from single points in our DFT code with r²SCAN, at the same k-point, on the structures that VASP relaxed: the perfect cell's and the defect's at charges of +4, +3, +2, +1 and 0. The elements' energies are our DFT code's too, as the chemical potentials are. The structures, the spins, the orbitals that decide which states count, the changes in the larger supercell and the relaxation that follows a capture are VASP's. So are r²SCAN's own gap and band edges above. Any other structure's energy is VASP's, plus the two codes' difference at the nearest of those charges.", "With r²SCAN, VASP also relaxed the states that are stable or nearly so in a larger supercell, of 160 atoms whose images lie 12.2 Å apart, and corrected them likewise. That changed their energies by +0.35 eV at +4, +0.14 eV at +3, +0.01 eV at +2, +0.02 eV at +1 and −0.02 eV at 0. The results include those changes, while the structures, the relaxation that follows a capture and any other state's energy are the first cell's. Counting from the valence-band top, the first cell alone gave (+4/+2) at 1.35 eV; (+2/0) at 1.65 eV. A still larger cell might move (+4/+2) by up to as much again, either way.", "The level (+4/+2) takes more than one electron at once (negative U), and there the charge +3 lies 0.24 eV higher. The level (+2/0) takes more than one electron at once (negative U), and there the charge +1 lies 0.10 eV higher.", "At a charge of 0, it has 3 Ga at 2.29 to 2.37 Å, where O had 3 Ga at 1.83 to 1.94 Å, and lies 0.5 Å off the site. At a charge of +2, it has 1 O at 1.86 Å, where O had 3 Ga at 1.83 to 1.94 Å (of which 3 Ga are now 2.39 to 2.65 Å away), and lies 0.6 Å off the site, and one Ga atom has moved 0.7 Å away from the defect's site. At a charge of +4, it has 2 O at 1.81 Å, where O had 3 Ga at 1.83 to 1.94 Å (of which 3 Ga are now 2.52 to 3.03 Å away), and lies 0.8 Å off the site, and one Ga atom has moved 1.5 Å away from the defect's site.", "At a charge of +2 the defect can capture an electron from the conduction-band bottom, which frees 2.43 eV. The energy that the atoms then give to phonons is uncertain, since before they move the captured carrier may lie partly in a band, so it isn't given, and nor is what follows from it. Any error in HSE06's gap passes into these energies. This capture is at the level (+2/+1), 1.74 eV above the valence-band top and 2.43 eV below the conduction-band bottom. That isn't among the levels above, since the state at a charge of +1 misses being stable by 0.10 eV where it comes nearest. In that state, with one unpaired electron and 50% of the atoms' spin on one Se, it has 3 Ga at 2.33 to 2.42 Å and 2 O at 2.74 Å, where O had 3 Ga at 1.83 to 1.94 Å, and lies 0.4 Å off the site.", "The levels on the other sites are only for information, and are from r²SCAN's energies in the first supercell, counted from HSE06's valence-band top. On O3 it costs 1.02 eV more in mid-gap, and has (+2/+1) at 1.92 eV; (+1/0) at 2.30 eV. On O2 it costs 1.10 eV more in mid-gap, and has (+4/+2) at 1.47 eV; (+2/+1) at 1.60 eV; (+1/0) at 1.67 eV.", "O₂ is taken as no richer than at 1000 K and 1 bar, and all else is at 0 K. With the Fermi level less than 0.88 eV above the valence-band top its energy is below zero, so it would form until it had pushed the Fermi level back.", "The size correction reaches 2.8 eV in the first supercell, so the energy at a charge of +4 and +3 is less sure. No charge more positive than +4 was calculated, though it may reach one, so a level may be missing, and the formation energy too high. An electron that might trap itself beside it wasn't sought. Only the nearest neighbours are listed, so longer bonds may be left out. An element's sites are numbered in the order in which the structure lists them. HSE06 often makes so wide a gap too narrow, by a few tenths of an eV or, in the widest, by over 2 eV, so levels may lie further from one edge or both than is given, and one just inside the true gap may be missed. The edges' error also passes into the formation energies of charged states, and of those with a shallow or localised carrier.", "The functionals r²SCAN, HSE06 and DD-RSH-CAM agree that this defect can turn positive (a donor level), and that it is stable at a charge of +4, +2 and 0. A level counts here however deep it is, and needn't dope the crystal. Further charges may be stable in each. Of the levels that can be compared, (+4/+2) differs most: r²SCAN, HSE06 and DD-RSH-CAM put it 28%, 29% and 40% of the way up their gaps, and differ by 12% of the gap. These results aren't independent: each hybrid starts from r²SCAN's structures and spins and tries no other charge, and r²SCAN takes HSE06's band edges. The programs differ too, since r²SCAN's energies are our DFT code's and a hybrid's are VASP's, which can account for part of any disagreement. In r²SCAN, the two programs put this defect's levels up to 0.03 eV apart, or 0.6% of the gap."]}, "run_times": {"this_property": ["Our DFT code, r²SCAN single point, 7 runs: from 14 s (10 atoms, 96 k-points) to 74 s (80 atoms, 1 k-point) on 4 vCPUs (Intel Xeon), summing to 3.5 min.", "Our DFT code, HSE06 single point with band energies (10 atoms, 72 k-points, bands at 5 k-points): 32 s on 16 vCPUs (Intel Xeon).", "Our DFT code, r²SCAN single point with band energies (10 atoms, 200 k-points, bands at 4 k-points): 5 s on 4 vCPUs (Intel Xeon).", "Our DFT code, r²SCAN DFPT Γ-point phonons, permittivity and Born charges with their ground state (10 atoms, 96 k-points, further k-points of its own for the field's response): 20 s on 16 vCPUs (Intel Xeon).", "pydefect, finite-size charge corrections, 106 runs: 2 to 4 s each on 4 vCPUs (AMD EPYC), summing to 4.5 min.", "Its runs, timed or not, include those on the perfect crystal, and any on an element, but not those behind its hull of competing phases."]}}